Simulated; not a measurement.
{"formula": "SrCeSiO5", "space_group": "C2/c", "property": "band gap", "method": {"name": "HSE06, without phonons or spin–orbit coupling, but for the values that name the coupling", "program": "dft", "known_error": "In our three tests on gaps that end in an empty f level, HSE06 without spin–orbit coupling lay 0 to 1.1 eV above the measured optical gap."}, "notes": ["The change that spin–orbit coupling makes to the gap is from HSE06 made self-consistent with it."], "values": {"band_gap_eV": 4.18, "gap_type": "direct", "valence_top_at": "Γ", "conduction_bottom_at": "Γ", "least_direct_gap_eV": 4.18, "band_gap_with_spin_orbit_eV": 4.07, "least_direct_gap_with_spin_orbit_eV": 4.07}, "structure": {"cell": {"a": 6.971, "b": 9.526, "c": 7.655, "beta": 110.75}, "sites": [["Sr", "4e", 0, 0.3434, 0.25], ["Ce", "4a", 0, 0, 0], ["Si", "4e", 0, 0.6817, 0.25], ["O", "4e", 0, 0.091, 0.25], ["O", "8f", 0.1105, 0.2176, 0.6383], ["O", "8f", 0.1626, 0.424, 0.9016]], "relaxed_in": "r²SCAN", "starting_structure": "a calculated one from the Alexandria database"}, "ground_state": {"method": "r²SCAN", "program": "dft", "energy_above_hull_meV_per_atom": 99, "band_gap_eV": 2.48, "magnetic_order": "none"}, "run_times": {"this_property": ["HSE06 single point with band energies, 2 runs (16 atoms): 71 s (30 k-points, bands at 5 k-points) and 2.1 min (45 k-points, bands at 6 k-points) on 16 vCPUs (Intel Xeon).", "r²SCAN+SOC single point with band energies (16 atoms, 24 k-points, with a search for the band edges over many further k-points): 18 s on 16 vCPUs (Intel Xeon).", "HSE06+SOC single point with band energies (16 atoms, 30 k-points, bands at 1 k-point): 5.2 min on 16 vCPUs (Intel Xeon).", "Together these used 2.3 vCPU-hours."]}}